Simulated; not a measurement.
{"material": "TaIrTe4", "space_group": "Pmn2_1 (31)", "method": "Plane-wave PAW DFT in our DFT code, on a perfect, fully ordered crystal, which may really be disordered, or stable only at another pressure or temperature. The main method, r²SCAN, relaxed it at 0 K within its space group, and searched its primitive cell for a lower electronic or magnetic state. Its Fermi surface is in r²SCAN, PBEsol, LAK (the meta-GGA of Lebeda, Aschebrock and Kümmel), HSE06 and r²SCAN with spin–orbit coupling, all from that structure and any moments, with no further search. Spin–orbit coupling is left out unless it's named. The interpolated bands were cut into sheets at a row of energies, for a thermal mean at 295 K, and Chambers's formula was summed over the electrons' semiclassical orbits on them, without magnetic breakdown. Except in any section on phonons, the scattering isn't calculated. Every state is assumed to have either the same mean free path λ or the same relaxation time, whose size then cancels from the weak-field Hall coefficient. In r²SCAN with spin–orbit coupling the sheets are the program's coarser ones, since the run with the usual ones failed. The Hall tensors for assumed scattering in r²SCAN, PBEsol, LAK, HSE06 and r²SCAN with spin–orbit coupling, at 295 and 0 K, and any bands' parts of them, come instead from further runs, in which our own code summed the weak-field limit of Chambers's formula over the sheets' triangles, with no orbits. Those sheets were cut at the usual accuracy.", "definitions": "The Hall tensor R is that of E = (R B) × J, and is negative for electrons. Its mean is a third of its trace. The Hall density is 1/|eR|, from that mean, and counts the carriers only for a single round pocket. ρλ is the resistivity times an equal path, and its mean is that of the mean conductivity. The Hall mobility is the size of the mean R over the mean resistivity, so in an anisotropic metal it mixes directions. It's left out where the anisotropy is extreme, or puts it above the mobility for every choice of axes. The ballistic conductance is per area of the named plane. x lies along a, y in the plane of a and b, and z at right angles to both.", "tests": "Our tests, as shares of a Hall tensor's largest component (or of 0.5e-10 m³/C, if that is more), for assumed scattering: in the main method, finer meshes and sheets moved about 4,000 metals' tensors at 0 K by a median 0.3%, about one in 100 by over 10%, and the worst by 56%. Our own sum over the triangles stands in for the orbits where the usual sheets failed, where ρλ differs over tenfold between directions, or where the tensors at 0 and 295 K lie very far apart. In PBEsol, VASP with BoltzTraP2 repeated 131 cells of up to 8 atoms within a median 2.5% for equal paths and 5% for equal times, though a tenth were over about 20% off, and the worst 73%. The finer settings moved the mean transverse magnetoresistance at 100 T nm by a median 0.3% of itself and up to 20%, where it's over 0.001%. HSE06's k-mesh is twice as coarse as the others', and neither it nor the phonons' meshes were tested.", "lab_check": "Our Hall coefficients missed their lab check, which was fixed beforehand for equal paths. In 15 nonmagnetic compounds at room temperature, two of them silicides and none an aluminide, the main method's differed from the measured ones by a median 59%, with one sign wrong, and 5 of 14 elements' signs were wrong too. For equal times the compounds' differed by 57%, with no sign wrong. With the phonons' own scattering they differed by 39%, with no sign wrong, in the 14 that gave a value. Most of the measurements are of films or were read off figures, and three doubtful ones were left out. Other studies of three of our worst misses, which we looked for only afterwards, differ from those used by up to tenfold and lie nearer to ours, so these figures may overstate our errors up to twofold.", "series": ["Crystals in Pmn2_1 with 2+2 Ta, 2+2+2+2+2+2+2+2 Te and 2+2 X in the primitive cell: Hall coefficients"], "doubts": ["Dispersion may matter to its structure, and was left out, so any weakly bound layers or chains may lie too far apart.", "Some of these results are doubtful; see the notes after them."], "with_the_phonons'_scattering": "Its phonons weren't calculated, so its stability is unchecked too.", "Hall_coefficient_at_295_K_for_assumed_scattering_1e-10_m3_C": {"r²SCAN": {"equal_mean_free_paths": {"field along a": 576.0, "field along b": 122.0, "field along c": -204.0, "mean": 165.0}, "equal_relaxation_times": {"field along a": 671.0, "field along b": 345.0, "field along c": 21.0, "mean": 346.0}}, "PBEsol": {"equal_mean_free_paths": {"field along a": 181.0, "field along b": 118.0, "field along c": -237.0, "mean": 21.0}, "equal_relaxation_times": {"field along a": 181.0, "field along b": 117.0, "field along c": -146.0, "mean": 50.6}}, "LAK": {"equal_mean_free_paths": {"field along a": 784.0, "field along b": 125.0, "field along c": -186.0, "mean": 241.0}, "equal_relaxation_times": {"field along a": 912.0, "field along b": 448.0, "field along c": 87.8, "mean": 483.0}}, "HSE06": {"equal_mean_free_paths": {"field along a": 529.0, "field along b": 192.0, "field along c": 396.0, "mean": 372.0}, "equal_relaxation_times": {"field along a": 856.0, "field along b": 478.0, "field along c": 320.0, "mean": 552.0}}, "r²SCAN with spin–orbit coupling": {"equal_mean_free_paths": {"field along a": 783.0, "field along b": 55.6, "field along c": -72.6, "mean": 255.0}, "equal_relaxation_times": {"field along a": 707.0, "field along b": 164.0, "field along c": -75.8, "mean": 265.0}}}, "its_mean_for_equal_paths": {"sign": "All 5 methods with a value have it positive, though they share that assumption.", "range_across_methods_1e-10_m3_C": 351.0, "as_percent_of_their_mean_size": 170.0}, "from_that_mean": {"r²SCAN": {"sign": "as of holes", "Hall_density_1e22_per_cm3": 0.0379, "Hall_density_per_atom": 0.0107, "Hall_mobility_for_each_nm_of_path_cm2_V_s": 7.51}, "LAK": {"sign": "as of holes", "Hall_density_1e22_per_cm3": 0.0259, "Hall_density_per_atom": 0.0073}, "HSE06": {"sign": "as of holes", "Hall_density_1e22_per_cm3": 0.0168, "Hall_density_per_atom": 0.00473}, "r²SCAN with spin–orbit coupling": {"sign": "as of holes", "Hall_density_1e22_per_cm3": 0.0244, "Hall_density_per_atom": 0.00689}}, "by_band_in_r²SCAN_for_equal_paths": {"about": "The bands near the Fermi level, upwards in energy, but for those with next to no part. Two that a screw axis sticks together on a face of the zone count as one.", "bands": [{"percent_of_the_conductivity": 0.1, "part_of_the_mean_Hall_coefficient_1e-10_m3_C": 6.16}, {"percent_of_the_conductivity": 46.5, "part_of_the_mean_Hall_coefficient_1e-10_m3_C": 370.0}, {"percent_of_the_conductivity": 53.3, "part_of_the_mean_Hall_coefficient_1e-10_m3_C": -210.0}, {"percent_of_the_conductivity": 0.2, "part_of_the_mean_Hall_coefficient_1e-10_m3_C": -1.41}]}, "magnetoresistance": {"about": "The rise of the resistivity in a field, in % and to no finer than 0.001, for equal paths. It depends only on the field times the path. A mean is over fields and currents along x, y and z. These values have no lab check.", "transverse_mean": {"r²SCAN": {"100 T nm": 6.9, "1000 T nm": 170.0}, "PBEsol": {"100 T nm": 4.9, "1000 T nm": 150.0}, "LAK": {"100 T nm": 8.0, "1000 T nm": 190.0}, "HSE06": {"100 T nm": 12.0, "1000 T nm": 230.0}, "r²SCAN with spin–orbit coupling": {"100 T nm": 8.1, "1000 T nm": 180.0}}, "longitudinal_mean": {"r²SCAN": {"100 T nm": 3.7, "1000 T nm": 22.0}, "PBEsol": {"100 T nm": 1.8, "1000 T nm": 14.0}, "LAK": {"100 T nm": 4.4, "1000 T nm": 25.0}, "HSE06": {"100 T nm": 6.8, "1000 T nm": 32.0}, "r²SCAN with spin–orbit coupling": {"100 T nm": 2.7, "1000 T nm": 18.0}}, "in_r²SCAN_at_100_T_nm": {"field along x": {"current along x": 0.11, "current along y": 1.4, "current along z": 1.6}, "field along y": {"current along x": 4.6, "current along y": 6.5, "current along z": 14.0}, "field along z": {"current along x": 4.4, "current along y": 15.0, "current along z": 4.6}}}, "Fermi_surface": {"r²SCAN": {"rho_lambda_1e-16_ohm_m2": {"along a": 82.6, "along b": 1470.0, "along c": 1130.0, "mean": 219.0}, "mean_speed_1e5_m_s": 2.83, "ballistic_conductance_1e15_S_m2": {"(001)": 0.0109, "(100)": 0.0631, "(010)": 0.00955, "(110)": 0.0605, "(101)": 0.0611, "(011)": 0.0102, "(111)": 0.0587}}, "PBEsol": {"rho_lambda_1e-16_ohm_m2": {"along a": 71.1, "along b": 549.0, "along c": 290.0, "mean": 155.0}, "mean_speed_1e5_m_s": 2.48, "ballistic_conductance_1e15_S_m2": {"(001)": 0.0279, "(100)": 0.0782, "(010)": 0.022, "(110)": 0.0751, "(101)": 0.0762, "(011)": 0.0261, "(111)": 0.0734}}, "LAK": {"rho_lambda_1e-16_ohm_m2": {"along a": 81.8, "along b": 2100.0, "along c": 1600.0, "mean": 225.0}, "mean_speed_1e5_m_s": 2.97, "ballistic_conductance_1e15_S_m2": {"(001)": 0.00892, "(100)": 0.063, "(010)": 0.00741, "(110)": 0.0604, "(101)": 0.0609, "(011)": 0.00821, "(111)": 0.0585}}, "HSE06": {"rho_lambda_1e-16_ohm_m2": {"along a": 81.9, "along b": 4480.0, "along c": 2750.0, "mean": 234.0}, "mean_speed_1e5_m_s": 3.39, "ballistic_conductance_1e15_S_m2": {"(001)": 0.00653, "(100)": 0.0622, "(010)": 0.0045, "(110)": 0.0595, "(101)": 0.06, "(011)": 0.00578, "(111)": 0.0577}}, "r²SCAN with spin–orbit coupling": {"rho_lambda_1e-16_ohm_m2": {"along a": 117.0, "along b": 2500.0, "along c": 992.0, "mean": 300.0}, "mean_speed_1e5_m_s": 2.07, "ballistic_conductance_1e15_S_m2": {"(001)": 0.0105, "(100)": 0.0452, "(010)": 0.00612, "(110)": 0.0433, "(101)": 0.0438, "(011)": 0.00865, "(111)": 0.0421}}}, "at_0_K": {"Hall_coefficient_1e-10_m3_C": {"r²SCAN": {"equal_mean_free_paths": {"field along a": 512.0, "field along b": -501.0, "field along c": -1380.0, "mean": -455.0}, "equal_relaxation_times": {"field along a": 1600.0, "field along b": 1230.0, "field along c": 349.0, "mean": 1060.0}}, "PBEsol": {"equal_mean_free_paths": {"field along a": 283.0, "field along b": 172.0, "field along c": -534.0, "mean": -26.5}, "equal_relaxation_times": {"field along a": 294.0, "field along b": 199.0, "field along c": -229.0, "mean": 88.0}}, "LAK": {"equal_mean_free_paths": {"field along a": 556.0, "field along b": -772.0, "field along c": -1140.0, "mean": -454.0}, "equal_relaxation_times": {"field along a": 1580.0, "field along b": 1270.0, "field along c": 398.0, "mean": 1080.0}}, "HSE06": {"equal_mean_free_paths": {"field along a": -1310.0, "field along b": -1430.0, "field along c": -283.0, "mean": -1010.0}, "equal_relaxation_times": {"field along a": 492.0, "field along b": 832.0, "field along c": 977.0, "mean": 767.0}}, "r²SCAN with spin–orbit coupling": {"equal_mean_free_paths": {"field along a": 742.0, "field along b": 139.0, "field along c": -1300.0, "mean": -139.0}, "equal_relaxation_times": {"field along a": 1550.0, "field along b": 926.0, "field along c": -536.0, "mean": 646.0}}}, "largest_change_of_a_component_with_finer_meshes_and_sheets_in_r²SCAN": {"equal_mean_free_paths": {"1e-10_m3_C": 7.7, "percent_of_the_largest_component": 0.6}, "equal_relaxation_times": {"1e-10_m3_C": 11.0, "percent_of_the_largest_component": 0.7}}}, "copper_calculated_likewise": {"Hall_coefficient_at_295_K_1e-10_m3_C": {"with_the_phonons'_scattering": {"r²SCAN": -0.399, "PBEsol": -0.389, "RPBE": -0.477}, "equal_mean_free_paths": {"r²SCAN": -0.357, "PBEsol": -0.358, "LAK": -0.35, "HSE06": -0.375}, "equal_relaxation_times": {"r²SCAN": -0.452, "PBEsol": -0.453, "LAK": -0.444, "HSE06": -0.472}}, "transverse_magnetoresistance_at_100_T_nm_percent": {"r²SCAN": 0.027, "PBEsol": 0.027, "LAK": 0.027, "HSE06": 0.028}}, "structure_in_r²SCAN": {"conventional_cell": {"lengths_A": [3.8255, 12.6033, 14.0232], "angles_deg": [90.0, 90.0, 90.0]}, "primitive_vectors_A": [[3.8255, 0.0, 0.0], [0.0, 12.6033, 0.0], [0.0, 0.0, 14.0232]], "fractional_sites": [["Ir", 0.0, 0.0345, 0.9999], ["Ir", 0.5, 0.9655, 0.4999], ["Ir", 0.0, 0.2528, 0.4938], ["Ir", 0.5, 0.7472, 0.9938], ["Ta", 0.0, 0.5534, 0.0041], ["Ta", 0.5, 0.4466, 0.5041], ["Ta", 0.0, 0.7697, 0.4912], ["Ta", 0.5, 0.2303, 0.9912], ["Te", 0.0, 0.0645, 0.4023], ["Te", 0.5, 0.9355, 0.9023], ["Te", 0.0, 0.1772, 0.8567], ["Te", 0.5, 0.8228, 0.3567], ["Te", 0.0, 0.3481, 0.1009], ["Te", 0.5, 0.6519, 0.6009], ["Te", 0.0, 0.394, 0.6388], ["Te", 0.5, 0.606, 0.1388], ["Te", 0.0, 0.5647, 0.3954], ["Te", 0.5, 0.4353, 0.8954], ["Te", 0.0, 0.6943, 0.864], ["Te", 0.5, 0.3057, 0.364], ["Te", 0.0, 0.8462, 0.0911], ["Te", 0.5, 0.1538, 0.5911], ["Te", 0.0, 0.9129, 0.6294], ["Te", 0.5, 0.0871, 0.1294]]}, "notes_on_the_results": {"doubts": ["In r²SCAN, PBEsol, LAK, HSE06 and r²SCAN with spin–orbit coupling its Fermi surface is small, so a slight shift of its bands or slight doping could change these values greatly.", "In HSE06 the program found a gap on its coarse mesh, and warned that it may be false.", "For a field along at least one axis, the Hall coefficient's sign depends on the scattering.", "In r²SCAN its ρλ differs 18-fold between directions, so a polycrystal's Hall coefficient can lie far from this mean.", "In LAK, HSE06 and r²SCAN with spin–orbit coupling it conducts so poorly in some direction that the Hall components with the current or the Hall voltage along it, and so their mean, may be numerically unsure.", "In HSE06 the Hall tensor's terms change sharply with energy, which our row of energies may not resolve, so at 295 K it may be 10% off or more."]}, "run_times": ["relaxation of the crystal in our DFT code, with no result as it ran out of memory: 1,637 s on 32 vCPUs (Intel Xeon).", "r²SCAN relaxation of the crystal, with a search for lower electronic states, in our DFT code (24 atoms): 1,661 s on 60 vCPUs (AMD EPYC).", "r²SCAN Fermi sheets at 295 K, with their orbits in a magnetic field, in our DFT code (24 atoms): 945 s on 16 vCPUs (Intel Xeon).", "r²SCAN Fermi sheets at 0 K, with their orbits in a magnetic field, in our DFT code, 2 runs (24 atoms): 282 to 325 s each on 16 vCPUs (AMD EPYC, Intel Xeon).", "PBEsol Fermi sheets at 295 K, with their orbits in a magnetic field, in our DFT code (24 atoms): 271 s on 16 vCPUs (Intel Xeon).", "PBEsol Fermi sheets at 0 K, with their orbits in a magnetic field, in our DFT code (24 atoms): 294 s on 16 vCPUs (Intel Xeon).", "LAK Fermi sheets at 295 K, with their orbits in a magnetic field, in our DFT code (24 atoms): 215 s on 16 vCPUs (AMD EPYC).", "LAK Fermi sheets at 0 K, with their orbits in a magnetic field, in our DFT code (24 atoms): 243 s on 16 vCPUs (AMD EPYC 9755).", "HSE06 Fermi sheets at 295 K, with their orbits in a magnetic field, in our DFT code (24 atoms): 1,525 s on 16 vCPUs (Intel Xeon).", "HSE06 Fermi sheets at 0 K, with their orbits in a magnetic field, in our DFT code (24 atoms): 1,043 s on 16 vCPUs (AMD EPYC 9755).", "r²SCAN with spin–orbit coupling Fermi sheets at 295 K, with their orbits in a magnetic field, in our DFT code, in which at least one calculation stopped for want of memory, 2 runs: 525 to 755 s each on 16 vCPUs (Intel Xeon).", "r²SCAN with spin–orbit coupling Fermi sheets at 295 K, with their orbits in a magnetic field, in our DFT code (24 atoms): 379 s on 32 vCPUs (Intel Xeon).", "r²SCAN with spin–orbit coupling Fermi sheets at 0 K, with their orbits in a magnetic field, in our DFT code, in which at least one calculation stopped for want of memory: 629 s on 16 vCPUs (Intel Xeon).", "r²SCAN with spin–orbit coupling Fermi sheets at 0 K, with their orbits in a magnetic field, in our DFT code (24 atoms): 512 s on 32 vCPUs (AMD EPYC).", "r²SCAN Fermi sheets at 295 K, for the sum over their triangles, in our DFT code (24 atoms): 1,758 s on 16 vCPUs (Intel Xeon).", "PBEsol Fermi sheets at 295 K, for the sum over their triangles, in our DFT code (24 atoms): 518 s on 16 vCPUs (Intel Xeon).", "LAK Fermi sheets at 295 K, for the sum over their triangles, in our DFT code (24 atoms): 1,520 s on 16 vCPUs (Intel Xeon).", "HSE06 Fermi sheets at 295 K, for the sum over their triangles, in our DFT code (24 atoms): 3,091 s on 16 vCPUs (Intel Xeon).", "r²SCAN with spin–orbit coupling Fermi sheets at 295 K, for the sum over their triangles, in our DFT code, in which at least one calculation stopped for want of memory: 638 s on 16 vCPUs (Intel Xeon).", "r²SCAN with spin–orbit coupling Fermi sheets at 295 K, for the sum over their triangles, in our DFT code, in which at least one calculation stopped for want of memory (24 atoms): 520 s on 32 vCPUs (AMD EPYC).", "r²SCAN with spin–orbit coupling Fermi sheets at 295 K, for the sum over their triangles, in our DFT code (24 atoms): 5,302 s on 32 vCPUs (Intel Xeon).", "r²SCAN Fermi sheets at 0 K, for the sum over their triangles, in our DFT code (24 atoms): 560 s on 16 vCPUs (Intel Xeon)."]}